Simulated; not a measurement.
{"formula": "RbNaCa2Nb4O13", "space_group": "P4/mmm", "property": "orbital make-up of the electronic states", "method": {"name": "r²SCAN, with Löwdin's projections of the states", "program": "our DFT code", "known_error": "In our tests on 61 crystals, our DFT code and VASP agreed within 0.05 eV on a centre and 1 point on a share nine times in ten, but another choice of orbitals often changes a share by 10 to 60% of itself, and typically moves a centre by 0.1 eV, or by 0.3 for an early metal's d and 0.7 for a metal's p."}, "notes": ["Our DFT code projects the states on free atoms' orbitals, made orthogonal by Löwdin's method, and our own script averages over energy, so counts and shares are approximate.", "A shell's centre is the mean energy of the middle 80% of its filled states, over all its element's atoms, and its marks are the means around their 10% and 90% points. Its count includes its share of the bonds, so a formally empty shell has one too.", "What a shell has below the lowest energy that is counted, as in the 2s bands of N, O and F, is left out, so its count can be short.", "Energies are from the valence-band top, and states are counted down to −12 eV, or −17 for Rb 4p. A shell may have gaps between its marks, so its centre is a mean and needn't be a level. Weight in a distant band can pull a mark far out, and the centre too.", "The shares of the highest filled and the lowest empty state are means over any states that are degenerate with them. Those within 0.3 eV can differ, since a flatter band nearby can outweigh that state.", "The rest of the states lies in shells that aren't named, such as most elements' outer s, or in no orbital, as between the atoms. Most metals' empty p shells aren't projected on, so their neighbours' counts and shares take in part of that weight.", "The empty d shell of Ca is projected on for the shares, and not for the counts.", "The d shell of Ca is wide enough to take in part of the neighbours' states, so its weight in the filled states can be too high.", "These states are calculated without spin–orbit coupling, which would split Rb 4p.", "The remaining notes are on the crystal's structure and ground state.", "The gap in r²SCAN is typically 20 to 30% too narrow, by our tests."], "values": {"filled_shells": {"Rb 4p": {"electrons_per_atom": 6.0, "centre_eV": -9.26, "lower_mark_eV": -9.4, "upper_mark_eV": -9.0}, "Nb 4d": {"electrons_per_atom": 2.5, "centre_eV": -3.84, "lower_mark_eV": -5.1, "upper_mark_eV": -2.0}, "O 2p": {"electrons_per_atom": 5.0, "centre_eV": -2.36, "lower_mark_eV": -4.6, "upper_mark_eV": -0.7}}, "shares_within_0.3_eV_of_the_valence_band_top_percent": {"O 2p": 98, "Ca 3d": 1, "the rest": 1}, "shares_within_0.3_eV_of_the_conduction_band_bottom_percent": {"Nb 4d": 95, "O 2p": 3, "Ca 3d": 2, "the rest": 1}, "shares_of_the_highest_filled_state_percent": {"O 2p": 99, "the rest": 1}, "shares_of_the_lowest_empty_state_percent": {"Nb 4d": 98, "Ca 3d": 2}}, "structure": {"cell": {"a": 3.921, "c": 18.962}, "sites": [["Rb", "1a", 0, 0, 0], ["Na", "1b", 0, 0, 0.5], ["Ca", "2g", 0, 0, 0.2787], ["Nb", "2h", 0.5, 0.5, 0.1728], ["Nb", "2h", 0.5, 0.5, 0.3945], ["O", "1d", 0.5, 0.5, 0.5], ["O", "2h", 0.5, 0.5, 0.0796], ["O", "2h", 0.5, 0.5, 0.2933], ["O", "4i", 0, 0.5, 0.1953], ["O", "4i", 0, 0.5, 0.3937]], "relaxed_in": "r²SCAN", "starting_structure": "a calculated one from the Materials Project"}, "ground_state": {"method": "r²SCAN", "program": "our DFT code", "energy_above_hull_meV_per_atom": 41, "magnetic_order": "none"}, "notes_on_the_results": {"notes": ["The highest energy at which Rb 4p holds most of the states is −8.98 eV, and the next band begins 3.05 eV above that."]}, "run_times": {"this_property": ["Our DFT code, r²SCAN single point with density of states, 2 runs (21 atoms, 147 k-points, 588-point k-mesh for the density of states): 33 to 41 s each on 16 vCPUs (Intel Xeon).", "Of these, the runs added for the analysis of the shells (methods run: r²SCAN) used 11 vCPU-minutes.", "Of these, the runs added for the analysis of the band edges (methods run: r²SCAN) used 8.8 vCPU-minutes.", "A calculation may also rest on runs that weren't added for it."]}}